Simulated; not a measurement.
{"material": "amorphous SnO₂", "defect": "interstitial O", "method": "These results are calculated by density functional theory, in the hybrid HSE06 unless a key names another functional. The film is modelled by 6 periodic cells, with no surface, which were chosen from 8 for a low energy and a wide gap. First the learned potential PET-MAD-S 1.6 quenched them from the melt at about 60 K/ps, with springs to keep hot anions from pairing. r²SCAN then aged each by keeping whichever of over 100 local disturbances lowered it, and r²SCAN+rVV10 relaxed it to zero stress. Plain r²SCAN then relaxed its atoms once more. Each site is a random hollow of a cell. The film only relaxes about the defect, and isn't melted or annealed with it. The search can move the defect by a bond or more, and to another place at each charge. Our plane-wave PAW DFT code relaxed each charge at fixed volume and spin, first in r²SCAN (500 eV) from distorted starts and from the neighbouring charges' structures, and then in HSE06 (450 eV) from the best of those, at the k-point (¼, ¼, ¼), with Γ too for the band edges. Spin–orbit coupling and zero-point motion are left out. Charged cells have Kumagai and Oba's correction, and vertical levels that of Gake et al., both in our own code, with the film's dielectric constants from perturbation theory in r²SCAN, at Γ in one to three of its cells.", "known_error": "In our tests, mostly on vacancies, H and main-group guests in oxides and nitrides, a site's thermodynamic level in HSE06 moved by 0.05 eV in VASP at the same structures (root mean square), by 0.2 in a cell four times as large, and by 0.2 with 60% more starts, which moved a mean of six sites by 0.1. Most hardly moved, and a few by 1 eV or more. Those starts moved HSE06's vertical levels by 0.4 eV, and formation energies in both HSE06 and r²SCAN by 0.2, apart from two sites in Si₃N₄. Where we compared them, HSE06's gaps of such cells lay from about 1.5 eV under measured ones (SiO₂ and AlN) to about 1 over (Nb₂O₅), so whether a level near an edge is in a real film's gap isn't settled.", "check_against_measurements": "In HSE06, eleven vertical levels in amorphous oxides were 0.9 eV from measured absorption, photoemission and detrapping energies (root mean square), which misses our bar of 0.6, though an absorption also has the attraction that these leave out. The error in a change was 1.2 eV, against 2.1 for predicting none. HSE06's thermodynamic levels in two silicate glasses failed against redox potentials in melts: under 80% of pairs were in order, and changes were worse than predicting none. A melt compensates each charge and these cells don't, and the errors follow the defect's charge, by about 1 eV for each unit.", "definitions": "A level is the Fermi level at which two relaxed charges are equal in energy, whatever barrier lies between them. A vertical level keeps the atoms of its first charge, and has no attraction between electron and hole. Each method's edges are its own highest filled and lowest empty levels of the same cell with nothing added. They can be tail states, and they and the film's own traps can lie on the miscoordinated atoms that a fast quench leaves. U is the level at which a charge gains an electron less that at which it loses one. It is given only at sites where every carrier is on or beside the defect, so its mean needn't be the difference of the mean levels. A carrier counts as spread if under about half of it lies in a sphere of 15 atoms' volume. So small a cell can't hold a shallow, hydrogen-like state. A state with no unpaired electron is spin-restricted. Each method has its own state of each charge, which is the lowest that it found, except that one with a spread carrier has to be 0.7 eV lower to count, and one with a carrier trapped elsewhere 0.5 eV. Charges that weren't tried can be lower, as the film itself can trap further carriers. A bond is any contact within 0.45 Å of the covalent radii's sum that no third atom bridges at over 80°. Formation energies have the Fermi level at the method's own valence edge, and exchange atoms with O₂ molecules. They leave out what the glass itself gained, where undoing the defect shows a gain. An atom's spin or share is that in its Voronoi cell.", "charges_tried": ["+1", "0", "−1", "−2"], "site": "6 of 6", "place_angstrom": [1.93, 8.26, 3.27], "the_host_cells_atoms_by_number_of_bonds_in_r2scan": {"O": {"2": 8, "3": 61, "4": 1}, "Sn": {"5": 7, "6": 28}}, "structure_before_relaxing_made_from_the_r2scan_host": {"lattice_angstrom": [[11.036, -0.02, -0.331], [-0.02, 10.767, -0.171], [-0.331, -0.171, 11.378]], "positions_angstrom": {"O1": [4.85, 9.28, 6.89], "O2": [3.89, 9.91, 4.09], "O3": [2.71, 6.24, 3.47], "O4": [9.47, 9.41, 8.02], "O5": [6.16, 4.84, 8.57], "O6": [8.44, 7.43, 4.58], "O7": [1.76, 2.31, 2.91], "O8": [10.11, 1.2, 3.82], "O9": [5.57, 9.32, 1.49], "O10": [2.18, 9.19, 8.8], "O11": [1.41, 1.11, 9.73], "O12": [7.77, 2.54, 9.96], "O13": [6.33, 2.31, 7.04], "O14": [0.44, 9.58, 10.88], "O15": [3.7, 8.34, 10.75], "O16": [6.9, 0.8, 0.77], "O17": [3.95, 3.95, 4.07], "O18": [7.13, 0.04, 8.0], "O19": [1.82, 6.3, 9.83], "O20": [2.27, 10.71, 1.93], "O21": [5.94, 9.47, 9.78], "O22": [2.13, 7.87, 5.91], "O23": [10.85, 1.7, 0.72], "O24": [-0.2, 7.07, 3.4], "O25": [8.54, 2.58, 1.86], "O26": [10.04, 9.32, 5.06], "O27": [0.37, 2.41, 6.87], "O28": [5.15, 2.22, 10.38], "O29": [0.41, 4.64, 2.21], "O30": [4.96, 6.5, 1.28], "O31": [3.71, 0.07, 11.08], "O32": [8.27, 8.08, 1.56], "O33": [3.18, 2.52, 0.39], "O34": [0.71, 10.38, 7.2], "O35": [2.19, 5.55, 7.22], "O36": [7.56, 7.76, 10.46], "O37": [3.95, 7.14, 8.32], "O38": [6.51, 0.27, 5.11], "O39": [2.63, 3.28, 8.81], "O40": [7.45, 5.03, 0.3], "O41": [5.82, 8.35, 4.37], "O42": [4.09, 4.14, 6.58], "O43": [0.75, 4.85, 5.16], "O44": [4.21, 1.64, 5.51], "O45": [4.13, 0.46, 8.41], "O46": [6.8, 5.04, 5.98], "O47": [0.28, 3.77, 10.74], "O48": [0.1, 4.55, 8.33], "O49": [8.9, 5.67, 9.53], "O50": [8.75, 3.62, 7.44], "O51": [8.96, 1.18, 6.1], "O52": [8.42, 10.25, 10.65], "O53": [2.62, 5.11, 1.09], "O54": [7.68, 7.57, 7.45], "O55": [9.31, 3.83, 4.5], "O56": [1.39, 0.34, 4.61], "O57": [9.99, 1.33, 8.86], "O58": [6.19, 5.39, 3.31], "O59": [2.34, 7.82, 1.09], "O60": [9.43, 5.92, 6.42], "O61": [4.3, 4.95, 10.26], "O62": [8.78, 5.51, 2.22], "O63": [4.53, 6.48, 5.41], "O64": [-0.05, 7.38, 8.27], "O65": [10.6, 9.62, 1.99], "O66": [6.87, 2.84, 3.99], "O67": [7.91, 10.31, 2.98], "O68": [4.86, 1.07, 2.82], "O69": [10.82, 6.63, 0.1], "O70": [5.52, 3.57, 1.5], "Sn71": [4.28, 5.11, 2.45], "Sn72": [-0.12, 5.76, 9.91], "Sn73": [5.42, 0.49, 6.83], "Sn74": [8.78, 6.56, 0.27], "Sn75": [3.81, 5.01, 8.33], "Sn76": [3.31, 1.68, 9.77], "Sn77": [8.8, 1.57, 0.14], "Sn78": [7.35, 4.09, 2.28], "Sn79": [3.29, 6.45, 11.25], "Sn80": [0.55, 2.72, 8.95], "Sn81": [5.83, 10.04, 3.29], "Sn82": [1.43, 3.25, 1.09], "Sn83": [8.2, 1.77, 7.95], "Sn84": [-0.12, 0.58, 5.96], "Sn85": [6.14, 3.91, 10.3], "Sn86": [9.55, 7.96, 6.49], "Sn87": [3.93, 8.38, 5.34], "Sn88": [5.52, 3.35, 5.45], "Sn89": [7.88, 5.45, 7.72], "Sn90": [11.24, 10.25, 8.74], "Sn91": [9.36, 8.68, 3.19], "Sn92": [6.6, 6.61, 4.8], "Sn93": [8.15, 1.3, 4.24], "Sn94": [7.17, 9.48, 0.36], "Sn95": [10.37, 4.1, 6.19], "Sn96": [4.18, 9.2, 8.94], "Sn97": [2.78, 5.3, 5.3], "Sn98": [0.42, 0.61, 2.7], "Sn99": [1.91, 7.44, 7.88], "Sn100": [3.13, 1.02, 3.88], "Sn101": [5.05, 1.63, 0.93], "Sn102": [2.59, 9.67, 0.28], "Sn103": [7.71, 9.14, 8.89], "Sn104": [1.22, 6.54, 2.03], "Sn105": [10.31, 5.11, 3.42], "O106": [1.93, 8.26, 3.27]}}, "gap_in_hse06_ev": 2.37, "gap_in_r2scan_ev": 1.29, "levels": [{"charges": "+1/0", "above_valence_edge_in_hse06_ev": 1.52, "below_conduction_edge_in_hse06_ev": 0.85, "above_valence_edge_in_r2scan_ev": 0.78}, {"charges": "0/−1", "above_valence_edge_in_hse06_ev": 2.69, "below_conduction_edge_in_hse06_ev": -0.32, "above_valence_edge_in_r2scan_ev": 1.29, "notes_on_hse06": ["Here it lies above the conduction edge, so charge −1 is at best metastable."]}, {"charges": "−1/−2", "above_valence_edge_in_hse06_ev": 1.47, "below_conduction_edge_in_hse06_ev": 0.9, "above_valence_edge_in_r2scan_ev": 0.59}, {"charges": "0/−2", "above_valence_edge_in_hse06_ev": 2.08, "below_conduction_edge_in_hse06_ev": 0.29, "above_valence_edge_in_r2scan_ev": 0.94}], "vertical_levels": [{"from_charge": "−1", "to_charge": "−2", "above_valence_edge_in_hse06_ev": 3.31, "below_conduction_edge_in_hse06_ev": -0.94, "notes_on_hse06": ["Here it lies within the conduction band."]}, {"from_charge": "−2", "to_charge": "−1", "above_valence_edge_in_hse06_ev": 0.21, "below_conduction_edge_in_hse06_ev": 2.16}], "u_by_charge_in_hse06_ev": {"0": 1.17, "−1": -1.22}, "states_in_hse06": [{"charge": "+1", "unpaired_electrons": 1, "carriers": "on or beside the defect", "lowest_of_the_charges_tried_at_fermi_levels": "below 1.52 eV", "formation_energy_in_hse06_ev": -0.69, "formation_energy_in_r2scan_ev": -0.03, "correction_included_in_hse06_ev": 0.21, "bonds_of_the_added_O": "O at 1.29, Sn at 2.22 Å", "new_bonds_between_anions": ["O3–O106 at 1.29 Å"], "atoms_with_most_spin": [{"atom": "O106", "spin": 0.57}, {"atom": "O3", "spin": 0.41, "from_the_added_atom_angstrom": 1.3, "bonds": "O at 1.29, Sn at 2.19 Å"}], "unpaired_electrons_tried_in_either_method": [1, 3], "starts": {"HSE06": 1, "r²SCAN": 24}, "largest_force_ev_per_angstrom": 0.027, "relaxed_positions_of_atoms_that_moved_over_0.15_angstrom": {"O2": [3.84, 10.06, 4.18], "O3": [2.42, 6.45, 3.57], "O6": [8.33, 7.54, 4.61], "O7": [1.94, 2.17, 2.78], "O9": [5.39, 9.37, 1.57], "O10": [2.17, 9.1, 8.92], "O14": [0.06, 9.38, 10.8], "O15": [3.94, 8.09, 10.75], "O20": [1.89, 10.19, 1.75], "O24": [-0.2, 7.49, 3.02], "O25": [8.49, 2.43, 1.94], "O27": [0.35, 2.48, 6.69], "O29": [0.21, 4.31, 1.97], "O30": [4.84, 6.59, 1.45], "O31": [3.86, 0.02, 11.23], "O32": [8.14, 8.19, 1.5], "O43": [0.86, 4.99, 5.03], "O44": [4.25, 1.76, 5.65], "O47": [0.42, 3.78, 10.62], "O48": [0.01, 4.51, 8.22], "O50": [8.69, 3.62, 7.18], "O53": [2.88, 4.88, 1.26], "O55": [9.46, 4.28, 4.12], "O58": [6.41, 5.41, 3.28], "O59": [2.3, 7.8, 0.95], "O62": [8.98, 5.71, 2.06], "O65": [10.34, 9.84, 1.87], "O66": [7.02, 2.89, 4.17], "O69": [10.67, 6.9, -0.1], "O70": [5.8, 3.48, 1.63], "Sn71": [4.59, 4.91, 2.36], "Sn78": [7.8, 4.15, 2.55], "Sn79": [3.17, 6.27, 11.37], "Sn80": [0.62, 2.71, 8.81], "Sn82": [1.56, 3.33, 1.0], "Sn88": [5.63, 3.4, 5.59], "Sn95": [10.35, 4.19, 5.97], "Sn100": [3.16, 1.19, 4.1], "Sn102": [3.49, 9.45, 0.8], "Sn104": [0.48, 8.58, 1.13], "Sn105": [10.76, 5.47, 3.04], "O106": [2.77, 7.68, 3.53]}}, {"charge": "0", "unpaired_electrons": 0, "carriers": "on or beside the defect", "lowest_of_the_charges_tried_at_fermi_levels": "above 1.52 eV and below 2.08 eV", "formation_energy_in_hse06_ev": 0.83, "formation_energy_in_r2scan_ev": 0.75, "bonds_of_the_added_O": "O at 1.43, Sn at 2.06, Sn at 2.20 Å", "new_bonds_between_anions": ["O3–O106 at 1.43 Å"], "other_minima": [{"uncorrected_energy_over_this_in_hse06_ev": 0.34, "unpaired_electrons": 0}, {"uncorrected_energy_over_this_in_hse06_ev": 0.83, "unpaired_electrons": 0}], "unpaired_electrons_tried_in_either_method": [0, 2], "starts": {"HSE06": 4, "r²SCAN": 28}, "largest_force_ev_per_angstrom": 0.021, "relaxed_positions_of_atoms_that_moved_over_0.15_angstrom": {"O2": [3.87, 10.06, 4.22], "O6": [8.29, 7.52, 4.68], "O7": [1.93, 2.12, 2.71], "O14": [0.36, 9.72, 10.82], "O20": [2.03, 10.18, 1.91], "O22": [2.08, 7.99, 6.1], "O23": [10.69, 1.49, 0.68], "O24": [-0.17, 7.22, 3.44], "O25": [8.4, 2.42, 2.01], "O29": [0.14, 4.12, 2.02], "O30": [4.86, 6.57, 1.39], "O50": [8.72, 3.61, 7.28], "O53": [2.8, 4.94, 1.19], "O55": [9.45, 4.05, 4.3], "O59": [2.05, 7.78, 0.82], "O65": [10.66, 9.58, 2.23], "O66": [6.93, 2.92, 4.12], "O70": [5.63, 3.53, 1.6], "Sn71": [4.41, 5.01, 2.43], "Sn78": [7.52, 4.13, 2.4], "Sn79": [3.17, 6.37, 11.37], "Sn80": [0.64, 2.78, 8.83], "Sn82": [1.58, 3.37, 1.0], "Sn91": [9.17, 8.67, 3.29], "Sn95": [10.35, 4.17, 6.06], "Sn100": [3.16, 1.14, 4.05], "Sn102": [2.57, 9.61, -0.03], "Sn104": [1.19, 8.33, 2.47], "Sn105": [10.64, 5.18, 3.15], "O106": [2.83, 7.67, 3.53]}}, {"charge": "−1", "unpaired_electrons": 1, "carriers": "on or beside the defect", "formation_energy_in_hse06_ev": 3.52, "formation_energy_in_r2scan_ev": 2.04, "correction_included_in_hse06_ev": -0.02, "bonds_of_the_added_O": "Sn at 1.97, Sn at 2.06 Å", "atoms_with_most_spin": [{"atom": "O106", "spin": 0.7}, {"atom": "O3", "spin": 0.26, "from_the_added_atom_angstrom": 2.2, "bonds": "Sn at 2.07, Sn at 2.17, Sn at 2.25 Å"}], "other_minima": [{"uncorrected_energy_over_this_in_hse06_ev": 0.1, "unpaired_electrons": 1}], "unpaired_electrons_tried_in_either_method": [1], "starts": {"HSE06": 2, "r²SCAN": 27}, "largest_force_ev_per_angstrom": 0.012, "relaxed_positions_of_atoms_that_moved_over_0.15_angstrom": {"O2": [4.1, 10.3, 4.51], "O3": [2.51, 6.18, 3.45], "O6": [8.3, 7.57, 4.69], "O7": [1.87, 2.25, 2.82], "O8": [10.19, 1.06, 3.74], "O20": [2.27, 10.51, 1.89], "O23": [10.69, 1.44, 0.75], "O24": [-0.29, 7.03, 3.57], "O25": [8.37, 2.46, 2.04], "O29": [0.07, 4.2, 1.93], "O30": [4.81, 6.6, 1.37], "O38": [6.6, 0.44, 5.07], "O42": [4.15, 4.31, 6.63], "O44": [4.26, 1.85, 5.63], "O53": [2.76, 4.94, 1.12], "O55": [9.46, 3.76, 4.38], "O59": [2.06, 7.8, 0.91], "O65": [10.96, 9.36, 2.33], "O66": [6.88, 2.98, 4.1], "Sn79": [3.14, 6.39, 11.34], "Sn82": [1.55, 3.34, 1.05], "Sn88": [5.58, 3.45, 5.58], "Sn93": [8.25, 1.48, 4.11], "Sn100": [3.21, 1.23, 4.03], "Sn102": [2.58, 9.66, 0.13], "Sn104": [1.29, 7.81, 2.69], "Sn105": [10.52, 4.98, 3.21], "O106": [3.03, 8.37, 3.45]}}, {"charge": "−2", "unpaired_electrons": 0, "lowest_of_the_charges_tried_at_fermi_levels": "above 2.08 eV", "formation_energy_in_hse06_ev": 4.99, "formation_energy_in_r2scan_ev": 2.63, "correction_included_in_hse06_ev": 0.16, "bonds_of_the_added_O": "Sn at 1.90, Sn at 1.96 Å", "unpaired_electrons_tried_in_either_method": [0], "starts": {"HSE06": 4, "r²SCAN": 17}, "largest_force_ev_per_angstrom": 0.017, "relaxed_positions_of_atoms_that_moved_over_0.15_angstrom": {"O2": [4.26, 10.48, 4.79], "O3": [2.47, 6.08, 3.45], "O6": [8.32, 7.62, 4.68], "O8": [10.23, 1.11, 3.73], "O20": [2.27, 10.73, 1.71], "O22": [2.17, 7.65, 5.96], "O23": [10.68, 1.42, 0.75], "O24": [-0.25, 7.06, 3.57], "O25": [8.37, 2.49, 2.04], "O29": [0.06, 4.15, 1.94], "O30": [4.78, 6.62, 1.39], "O33": [3.17, 2.4, 0.31], "O35": [2.11, 5.45, 7.31], "O38": [6.67, 0.55, 5.02], "O41": [5.8, 8.54, 4.36], "O42": [4.21, 4.45, 6.63], "O44": [4.22, 2.0, 5.69], "O46": [6.79, 5.22, 5.98], "O47": [0.37, 3.64, 10.69], "O51": [9.04, 1.26, 5.98], "O53": [2.77, 4.93, 1.1], "O55": [9.48, 3.76, 4.37], "O56": [1.53, 0.45, 4.61], "O57": [10.02, 1.35, 8.71], "O58": [6.19, 5.55, 3.26], "O59": [2.08, 7.82, 0.99], "O63": [4.5, 6.63, 5.23], "O65": [11.02, 9.38, 2.32], "O66": [6.9, 3.05, 4.1], "O67": [8.05, 10.41, 2.97], "Sn72": [-0.19, 5.56, 10.09], "Sn79": [3.1, 6.4, 11.36], "Sn81": [5.95, 10.21, 3.33], "Sn82": [1.58, 3.32, 1.09], "Sn87": [3.84, 8.54, 5.24], "Sn88": [5.59, 3.52, 5.58], "Sn92": [6.51, 6.76, 4.77], "Sn93": [8.3, 1.57, 4.09], "Sn97": [2.77, 5.48, 5.38], "Sn98": [0.58, 0.59, 2.66], "Sn100": [3.24, 1.3, 4.1], "Sn102": [2.55, 9.64, 0.12], "Sn104": [1.46, 7.81, 2.86], "Sn105": [10.55, 5.01, 3.2], "O106": [2.91, 8.82, 3.55]}}]}